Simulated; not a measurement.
{"formula": "K3Na3PbCl8", "space_group": "R-3m", "property": "effective masses", "method": {"name": "r²SCAN+rVV10 without spin–orbit coupling or phonons, as the bare bands' conductivity masses, averaged over each edge's carriers at 300 K", "program": "The DFT code and BoltzTraP2 26.3.1"}, "notes": ["A carrier's mass is the harmonic mean over directions.", "The distance to the next band is the least at one k-point, among the states within 0.1 eV of the edge.", "Spin–orbit coupling on its heavy atoms can change the masses markedly.", "Coordinates of k are in the reciprocal axes of the conventional cell.", "The remaining notes are on the crystal's structure and ground state.", "Without spin–orbit coupling, the gap in r²SCAN+rVV10 of a halide of Tl or Pb is typically about 10% too narrow.", "With spin–orbit coupling a gap in r²SCAN+rVV10 is usually too narrow, so it needn't be nearer the real one than the gap without."], "caution": "Some of these results are doubtful; see the notes after them.", "structure": {"cell": {"a": 8.216, "c": 21.304}, "sites": [["K", "9d", 0.5, 0, 0.5], ["Na", "9e", 0.5, 0, 0], ["Pb", "3a", 0, 0, 0], ["Cl", "6c", 0, 0, 0.2598], ["Cl", "18h", 0.1689, 0.8311, 0.0743]], "relaxed_in": "r²SCAN+rVV10", "starting_structure": "a calculated one from the Alexandria database"}, "values": {"electron_mass_mₑ": 0.96, "electron_masses_by_direction_mₑ": {"in the ab plane": 0.72, "along c": 3.1}, "electron_density_of_states_mass_mₑ": 1.1, "effective_density_of_conduction_states_at_300_K_per_cm3": 2.9e+19, "conduction_bottom_at": "zone-boundary point k = (0, 0, 1.5)", "distance_to_the_next_conduction_band_eV": 0.65, "hole_mass_mₑ": 3.4, "hole_masses_by_direction_mₑ": {"in the ab plane": 2.6, "along c": 9.2}, "hole_density_of_states_mass_mₑ": 9.5, "effective_density_of_valence_states_at_300_K_per_cm3": 7.4e+20, "valence_top_at": "near k = (0.23, 0.38, 1)", "distance_to_the_next_valence_band_eV": 1.09}, "ground_state": {"method": "r²SCAN+rVV10", "program": "dft", "energy_above_hull_meV_per_atom": 37, "magnetic_order": "none"}, "notes_on_the_results": {"notes": ["With spin–orbit coupling the conduction bottom is at Γ, so the electrons' masses may differ from these."], "on_the_method": {"known_error": "We have no test on bands as narrow as its holes', whose masses depend strongly on the functional, and whose real carriers often hop as small polarons."}}, "run_times": {"this_property": ["r²SCAN+rVV10 single point with band energies, 2 runs (15 atoms, 3×3×3 k-mesh): 6 s (bands at 1 k-point) and 10 s (bands at 19 k-points) on 4 vCPUs (Intel Xeon).", "r²SCAN+rVV10 single point with band energies, 4 runs (15 atoms, 3×3×3 k-mesh): from 9 s (bands at 257 k-points) to 27 s (bands at 320 k-points) on 16 vCPUs, summing to 65 s.", "BoltzTraP2, band interpolation and Boltzmann transport (15 atoms, 2 bands, 373 irreducible k-points): 4 s on 4 vCPUs (Intel Xeon).", "Together these used 19 vCPU-minutes."]}}